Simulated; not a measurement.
{"formula": "Sr8PtBi5", "space_group": "I-4", "property": "relaxed structure and formation energy", "method": {"name": "r²SCAN+rVV10", "program": "dft"}, "notes": ["A learned potential took the relaxation's first steps, and DFT finished it. No distortion of lower symmetry was looked for, except any that an order of spins or orbitals brings, so the crystal may be unstable against one.", "The hull is built from a list of measured and predicted phases of these elements, in the same method. Most of those were relaxed by a learned potential and then loosely by DFT, which in a few left the potential's cell as it was.", "In our tests the cohesive energies of 22 transition metals missed by 0.4 eV per atom on average, and a compound carries its elements' errors in proportion.", "Without spin–orbit coupling, which lowers free atoms of Tl, Pb, Bi and Po, the cohesive energy is too high.", "The states at the Fermi level are averaged over about 0.1 eV.", "A label such as Sr1 counts that element's sites, in the structure's order.", "The formation energy is relative to fcc Sr (ferromagnetic in r²SCAN+rVV10, unlike the real metal; the moments lower that metal by about 8 meV per Sr atom), fcc Pt and rhombohedral Bi.", "Our list of phases has no other structure of this formula, so none was compared."], "structure": {"cell": {"a": 9.948, "c": 10.032}, "sites": [["Sr", "8g", 0.0649, 0.3089, 0.9533], ["Sr", "8g", 0.0769, 0.1756, 0.3052], ["Pt", "2a", 0, 0, 0], ["Bi", "2c", 0, 0.5, 0.25], ["Bi", "8g", 0.1267, 0.2479, 0.6295]], "relaxed_in": "r²SCAN+rVV10", "before_relaxation": {"source": "a calculated one from the Alexandria database", "space_group": "I-4", "cell": {"a": 10.063, "c": 10.154}, "sites": [["Sr", "8g", 0.0638, 0.3076, 0.9527], ["Sr", "8g", 0.0768, 0.176, 0.306], ["Pt", "2a", 0, 0, 0], ["Bi", "2c", 0, 0.5, 0.25], ["Bi", "8g", 0.1271, 0.2476, 0.6297]]}}, "values": {"formation_energy_eV_per_atom": -1.03, "energy_above_hull_meV_per_atom": 66, "cohesive_energy_eV_per_atom": 3.49, "band_gap_eV": 0.0, "states_at_fermi_level_per_eV_per_atom": 0.59, "unenhanced_sommerfeld_coefficient_mJ_per_K2_per_mol_of_atoms": 1.39, "density_g_per_cm3": 6.49, "volume_Å3_per_atom": 35.46, "magnetic_order": "none", "formation_energy_with_spin_orbit_eV_per_atom": -1.022, "band_gap_with_spin_orbit_eV": 0.0, "states_at_fermi_level_with_spin_orbit_per_eV_per_atom": 0.46, "dimensions_of_bonding": 3, "is_polar": false, "nearest_neighbours_Å": {"Sr–Pt": 3.18, "Sr–Bi": 3.32}, "neighbours": {"Sr1": "1 Pt at 3.18 Å, 5 Bi at 3.32 to 3.76 Å and 3 Sr (1 at 3.77, 1 at 3.86 and 1 at 4.01 Å)", "Sr2": "5 Bi at 3.33 to 3.52 Å, 1 Pt at 3.61 Å and 3 Sr (1 at 3.77, 1 at 3.81 and 1 at 3.86 Å)", "Pt": "8 Sr (4 at 3.18 and 4 at 3.61 Å)", "Bi1": "8 Sr (4 at 3.36 and 4 at 3.59 Å)", "Bi2": "8 Sr at 3.32 to 3.76 Å"}, "lowest_mixture_of_other_formulas": [{"formula": "Sr3Bi2", "space_group": "R-3", "share_of_atoms": 0.893, "formation_energy_eV_per_atom": -1.116, "structure_is_by_analogy": true}, {"formula": "SrPt2", "space_group": "Fd-3m", "share_of_atoms": 0.107, "formation_energy_eV_per_atom": -0.928, "structure_is_from": "the Materials Project"}], "energy_above_that_mixture_meV_per_atom": 66}, "notes_on_the_results": {"notes": ["The values with spin–orbit coupling rest on a further run, with no atom moved. All the others leave it out. The coupling's change in the states at the Fermi level is only rough, above all near a band's edge, since its tetrahedra aren't corrected for the bands' curvature.", "No moments survive from a start with parallel spins.", "Its Fermi level lies about 0.3 eV below a gap of about 0.8 eV, with 1 hole between them for every 14 atoms."], "on_the_method": {"known_error": "On compounds with a large volume per atom in our tests, it missed measured formation enthalpies by 0.06 eV per atom and volumes by 1.7% on average. Its competing phases and elements may have used any of our builds. Put on one zero, their energies agreed within 0.13 meV per atom in nine of ten, but about one magnetic run in fifty ended in another state."}}, "run_times": {"relaxation_and_ground_state": ["The learned potential PET-MAD, first guess at the structure, which DFT may not use (14 atoms): 13 s on 4 vCPUs (AMD EPYC).", "r²SCAN+rVV10 single point, 2 runs (14 atoms): 31 s (4×4×4 k-mesh, light settings) and 42 s (3×3×3 k-mesh, spin-polarised) on 4 vCPUs (Intel Xeon).", "r²SCAN+rVV10 single point (14 atoms, 4×4×4 k-mesh, spin-polarised, light settings): 20 s on 16 vCPUs (Intel Xeon).", "r²SCAN+rVV10 relaxation, 2 runs (14 atoms): 17 s (192 k-points, 2 steps) and 25 s (72 k-points, 5 steps) on 16 vCPUs.", "r²SCAN+rVV10 single point with band energies (14 atoms, 96 k-points, bands at 89 k-points): 19 s on 16 vCPUs (AMD EPYC).", "r²SCAN+rVV10 single point with density of states (14 atoms, 32 k-points, 256-point k-mesh for the density of states): 26 s on 16 vCPUs (Intel Xeon).", "r²SCAN+rVV10+SOC single point with density of states (14 atoms, 32 k-points, 256-point k-mesh for the density of states): 64 s on 16 vCPUs (Intel Xeon).", "Together these used 51 vCPU-minutes."]}}